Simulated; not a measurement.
{"formula": "WPd6Pt2", "space_group": "C2/m", "property": "optical response and colour of a metal", "method": {"name": "r²SCAN", "program": "dft", "known_error": "In our tests on 21 metals, its reflectance near 633 nm missed the measured one by 4 percentage points in the median, but by 19 to 28 in copper, TiN and AuAl₂, and in an earlier test by 38 in VN."}, "notes": ["The spectrum is that of independent particles, without local fields or spin–orbit coupling. The free electrons' damping isn't calculated, but taken as 0.1 eV. The transitions between bands are smeared by 0.1 eV, and their lifetimes, which would smooth peaks and dips, are left out.", "A reflectance is a flat surface's at normal incidence, and the colour is that of its mirror reflection in daylight. They and ε are means over polarisations. The film is free-standing and has that mean ε, and the sunlight is AM1.5G. The sphere is far smaller than the wavelength, and a value for a range is a mean over photon energy.", "The lowest plasmon is taken as the first energy at which ε₁ rises through zero with an ε₂ under 2, or under 5 if that zero is sharp."], "structure": {"cell": {"a": 11.768, "b": 3.887, "c": 6.198, "beta": 108.29}, "sites": [["W", "2a", 0, 0, 0], ["Pd", "4i", 0.111, 0, 0.6735], ["Pd", "4i", 0.2201, 0, 0.3293], ["Pd", "4i", 0.3372, 0, 0.997], ["Pt", "4i", 0.4475, 0, 0.6771]], "relaxed_in": "r²SCAN", "starting_structure": "a calculated one from the Alexandria database"}, "values": {"unscreened_plasma_energy_of_free_electrons_eV": 3.89, "least_unscreened_plasma_energy_over_polarisations_eV": 3.39, "polarisation_of_plasmon_and_onset": "in the direction in which the crystal conducts best", "lowest_plasmon_eV": null, "interband_onset_eV": null, "reflectance_percent": {"450 nm": 69, "550 nm": 69, "633 nm": 69, "650 nm": 69}, "permittivity_at_633_nm": {"ε1": -13, "ε2": 38}, "interband_ε2": {"0.5 eV": 116, "0.75 eV": 78, "1 eV": 70, "1.25 eV": 57, "1.5 eV": 48, "2 eV": 36, "3 eV": 17, "5 eV": 5.2}, "plasmonic_quality_−ε1/ε2_at_633_nm": 0.33, "colour_CIELAB": {"L*": 87, "a*": 0, "b*": 0, "C*": 0}, "sunlight_absorbed_by_an_opaque_piece_percent": 30, "daylight_through_a_10_nm_film_percent": 11, "width_of_hyperbolic_range_eV": 0.0, "absorption_of_a_small_sphere_in_water_um2_per_um3": {"400 to 700 nm": 9.1, "700 to 1350 nm": 2.7}, "mean_interband_ε2_from_800_to_2500_nm": 70}, "ground_state": {"method": "r²SCAN", "program": "dft", "energy_above_hull_meV_per_atom": 0, "magnetic_order": "none"}, "notes_on_the_results": {"notes": ["The free electrons' plasma energy is 3.89 eV (4.2 at 12° from a, 4.0 along b and 3.4 at 30° from c). The plasmon is given for light polarised in the direction in which the crystal conducts best. That polarisation's ε₁ first rises through zero at 8.37 eV, but with an ε₂ of 2.3 that is too damped to count as a plasmon. With such a loss a zero counts only if its width is under a fifth of its energy, and this one's width is 5.96 eV. That polarisation has no plasmon up to 24 eV.", "For light polarised in the direction in which the crystal conducts best, the ε₂ of the transitions between bands is already over 1 at 0.3 eV, the lowest energy that is looked at, so no onset is given.", "At 633 nm, depending on the polarisation, the reflectance runs from 68 to 71%, a contrast of 3 points.", "The absorption of a small sphere of it in water has no strong, clear peak between 0.5 and 5 eV, but rises to 101 μm² per μm³ by 5 eV. The sphere's plasmon needs ε₁ near −3.5 and a small ε₂.", "From 0.76 eV to 1.04 eV, ε₁ is negative for one polarisation and positive for another. But to count as hyperbolic it has to be larger in size than ε₂ in both, and no such range is 0.05 eV wide. Within that stretch it comes nearest at 0.88 eV, where ε is −12 + 77i nearly perpendicular to the bc plane and 3.8 + 73i along b."]}, "run_times": {"this_property": ["r²SCAN single point with independent-particle optics (9 atoms, 525 k-points, 167 bands, k·p interpolation between the k-points): 69 s on 16 vCPUs (AMD EPYC)."]}}